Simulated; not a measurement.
{"title": "C₂H₅* → H* + C₂H₄(g), at the two atoms of one dimer (Si–C₂H₅ and Si–H) on otherwise H-covered Si(001)-2×1", "sort": "β-hydride elimination", "process": "epitaxy on Si from the vapour, or its doping, pretreatment or contamination", "equation": "C₂H₅* → H* + C₂H₄(g)", "surface": "H-covered Si(001)-2×1: rows of dimers, eight to a cell. Each dangling bond bears H, except at the reacting site. The site is the two atoms of one dimer (Si and Si), of which the first bears C₂H₅ and the second H. In the equation, * marks a group on the surface.", "series": [{"series": "β-hydride elimination, as the cover of the other sites changes (reaction: C₂H₅* → H* + C₂H₄(g); crystal: Si; face: (001)-2×1; other atom's group: H; at the two atoms of one dimer (Si–C₂H₅ and Si–H))", "what_changes": "the cover of the other sites", "here": "H"}, {"series": "β-hydride elimination, as the reaction changes (crystal: Si; face: (001)-2×1; cover of the other sites: H; site: the two atoms of one dimer; other atom's group: H)", "what_changes": "the reaction", "here": "C₂H₅* → H* + C₂H₄(g), at the two atoms of one dimer (Si–C₂H₅ and Si–H)"}, {"series": "β-hydride elimination, as the crystal changes (reaction: C₂H₅* → H* + C₂H₄(g); face: (001)-2×1; cover of the other sites: H; site: the two atoms of one dimer; other atom's group: H)", "what_changes": "the crystal", "here": "Si, at the two atoms of one dimer (Si–C₂H₅ and Si–H)"}, {"series": "β-hydride elimination, as the top layers change (reaction: C₂H₅* → H* + C₂H₄(g); crystal: Si; face: (001)-2×1; cover of the other sites: H; site: the two atoms of one dimer; other atom's group: H)", "what_changes": "the top layers", "here": "the crystal's own, at the two atoms of one dimer (Si–C₂H₅ and Si–H)"}], "method": {"slab": "The slab has 7 atomic layers, and was built at the bulk's r²SCAN+rVV10 lattice constants. Its lowest two layers are held, as is the underside's ending of H. The top's reconstruction and cover were chosen, and weren't tested against others. For this record DFT relaxed all but the 64 held atoms of the slab's 166 (Si₁₁₂C₂H₅₂), in a periodic cell of 15.37 by 15.37 Å at 90° (2.36 nm²) that is 27.5 Å high.", "dft": "Plane-wave PAW DFT in our DFT code, with a cutoff of 510 eV (around which the plane waves fade out), the single k-point (0.25, 0.25), Gaussian smearing of 0.02 eV and a dipole correction. Each gas is one molecule in a box, at the same cutoff. Structures were converged on r²SCAN+rVV10's own forces, to 0.03 eV/Å unless a doubt says otherwise, by our optimiser, in which a learned potential only chooses the next point. Each energy is then a single point with a search for lower electronic states, magnetic ones included. The values in HSE06-D3(BJ), rev-vdW-DF2, RPBE and ωB97M-V are such single points on r²SCAN+rVV10's structures, and not those methods' own minima or saddles. RPBE has no dispersion term, so can put a state that dispersion binds, as it does a large adsorbed molecule, far too high.", "search": "Paths were searched with the potential PET-MAD (PET-MAD-S 1.6, learned from r²SCAN without spin), with D3(BJ) added. From 1 choice of reacting atoms it relaxed 101 poses with the bonds half made, tried to climb from 9 of them to saddles, and drove the bonds from 10 other starts, and found 12 paths, repeats included. 3 of the lowest paths were then tried in DFT. The record gives one that runs downhill from the gas if there is one, and otherwise the lowest, preferring those without side reactions. Each saddle has a negative curvature in DFT, and was followed down on both sides. A lower path, or another reaction altogether, may exist.", "clusters": "A value “on a cluster” is the slab's in ωB97M-V, plus the named method's less ωB97M-V's on C2H14Si4, which is cut from each structure around the reacting atoms, with H on its 8 cut bonds. A gas is its own cluster. Those runs are our DFT code's, all-electron and scalar-relativistic, with the functionals in x2c-TZVPPall with added diffuse functions, and with no counterpoise correction. CCSD(T) is on restricted Hartree–Fock orbitals, with a frozen core and frozen natural orbitals, in x2c-TZVPPall, and MP2 adds the step to x2c-QZVPPall with diffuse functions, without extrapolating. Whatever the cluster leaves out, such as most of a molecule's binding by dispersion, stays the hybrid's. As a test of the cut, the change from r²SCAN+rVV10 to ωB97M-V in the barrier differs by 0.08 eV between cluster and slab, or 2% of that value.", "zero_point_terms": "They are harmonic, from the vibrations of 12 atoms at and around the reacting bonds, with all the others held. Each is for r²SCAN+rVV10's own states, and needn't suit a method whose value is between others.", "warnings": "The optimiser's points go through the program's interface for dynamics, which can warn of a trajectory's energy whenever the search jumps to an unrelated structure. A real change of electronic state at a given structure shows against its single point, and is then listed as a doubt."}, "known_errors": ["Too few measurements were found to check this sort of step. Against 2 barriers to ethylene's leaving from ethyl groups on Si(001), with and without Ge, with zero-point terms added and the lowest of our mechanisms for each, r²SCAN+rVV10 was off by 0.06 eV on average (3% of their mean size), and too high in 1. On the same structures the error was 0.17 eV (9%) in HSE06-D3(BJ), 0.16 eV (8%) in rev-vdW-DF2, 0.59 eV (31%) in RPBE. Both references rest on desorption peaks with an assumed prefactor, and are uncertain by about 15%.", "In 94 random steps of this kind, a second search with two to four times the tries found a path more than 0.1 eV lower, or one with no barrier, in 6, where barriers averaged 1.0 eV. Six slower ones hadn't ended, and neither search can find a mechanism that wasn't among its routes.", "On our structures, mostly of non-metals, VASP's single points repeated 133 of r²SCAN+rVV10's barriers to 0.008 eV on average (1% of their mean size), and 159 reaction energies to 0.012 eV (1%). A finer k-mesh moved such values by under 0.01 eV on average (under 1%), and by 0.17 eV at most.", "Energies are electronic ones, extrapolated to no smearing, with no zero-point, thermal or entropy terms and no spin–orbit coupling. They hold for this slab and coverage, and the slab's size wasn't varied for this case."], "reacting_bonds": {"site_and_mechanism": "the group's β H atom goes to the Si atom that bore the alkyl", "bonds_to_form": ["H163–Si11"], "bonds_to_break": ["C161–H163", "Si11–C160"], "bonds_free_to_break_or_stay": ["Si11–C161"]}, "outcome": "One saddle was found on the path.", "values": [{"quantity": "barrier", "definition": "The energy of the saddle less that of the surface before the step. The path itself starts 0.05 eV above the latter, and no barrier between those two was calculated.", "eV": {"r²SCAN+rVV10": 3.53, "CCSD(T) on a cluster": 3.83, "HSE06-D3(BJ)": 3.64, "rev-vdW-DF2": 3.33, "RPBE": 3.36, "ωB97M-V": 3.78}, "agreement": "The slab's 4 methods with dispersion span 0.45 eV, or 13% of r²SCAN+rVV10's value.", "zero_point_term_to_add_eV": {"r²SCAN+rVV10": -0.16}}, {"quantity": "reverse barrier", "definition": "The energy of the saddle less that of the path's end.", "eV": {"r²SCAN+rVV10": 2.0, "CCSD(T) on a cluster": 2.42, "HSE06-D3(BJ)": 2.07, "rev-vdW-DF2": 1.94, "RPBE": 2.21, "ωB97M-V": 2.32}, "agreement": "The slab's 4 methods with dispersion span 0.38 eV, or 19% of r²SCAN+rVV10's value.", "zero_point_term_to_add_eV": {"r²SCAN+rVV10": 0.0}}, {"quantity": "reaction energy", "definition": "The energy of the products apart less that of the surface before the step. It's negative where the step releases energy. The surface after was relaxed from this path's end, and may not be in its lowest form.", "eV": {"r²SCAN+rVV10": 1.66, "CCSD(T) on a cluster": 1.58, "HSE06-D3(BJ)": 1.77, "rev-vdW-DF2": 1.53, "RPBE": 1.03, "ωB97M-V": 1.64}, "agreement": "The slab's 4 methods with dispersion agree on the sign, and span 0.24 eV, or 14% of r²SCAN+rVV10's value. RPBE, without dispersion, has the same sign as r²SCAN+rVV10.", "zero_point_term_to_add_eV": {"r²SCAN+rVV10": -0.18}}, {"quantity": "reaction energy before anything leaves", "definition": "The energy of the path's end less that of the surface before the step.", "eV": {"r²SCAN+rVV10": 1.53, "CCSD(T) on a cluster": 1.41, "HSE06-D3(BJ)": 1.57, "rev-vdW-DF2": 1.39, "RPBE": 1.15, "ωB97M-V": 1.47}, "agreement": "The slab's 4 methods with dispersion agree on the sign, and span 0.18 eV, or 12% of r²SCAN+rVV10's value. RPBE, without dispersion, has the same sign as r²SCAN+rVV10.", "zero_point_term_to_add_eV": {"r²SCAN+rVV10": -0.15}}, {"quantity": "desorption energy of what leaves", "definition": "The energy of the products apart less that of the path's end. It includes the surface's relaxation afterwards, and no barrier to it was searched for.", "eV": {"r²SCAN+rVV10": 0.13, "CCSD(T) on a cluster": 0.17, "HSE06-D3(BJ)": 0.2, "rev-vdW-DF2": 0.14, "RPBE": -0.12, "ωB97M-V": 0.17}, "agreement": "The slab's 4 methods with dispersion agree on the sign, and span 0.07 eV, or 54% of r²SCAN+rVV10's value. RPBE, without dispersion, has the opposite sign to r²SCAN+rVV10.", "zero_point_term_to_add_eV": {"r²SCAN+rVV10": -0.03}}], "rate_constants": {"about": "log₁₀ of rates in s⁻¹ over one saddle at one site, by harmonic transition-state theory. Each takes its method's energies, and r²SCAN+rVV10's quantum vibrations of the atoms that the zero-point terms cover, with those under 50 cm⁻¹ raised to that. The spread is that of the methods with dispersion. It isn't the whole error, since tunnelling, other paths, anharmonic motion and the other atoms' entropy are left out. None is given where a barrier is too low for the theory, or from a molecule that the method binds by under 3kT. They haven't been checked against measurements, and aren't rates of growth or etching.", "tables": [{"of": "From the surface before the step over the saddle.", "rates": [{"celsius": 400, "log10_per_second": {"r²SCAN+rVV10": -12.2, "CCSD(T) on a cluster": -14.4, "HSE06-D3(BJ)": -13.0, "rev-vdW-DF2": -10.7, "RPBE": -11.0, "ωB97M-V": -14.1}, "spread_in_decades": 3.7}, {"celsius": 600, "log10_per_second": {"r²SCAN+rVV10": -6.3, "CCSD(T) on a cluster": -8.0, "HSE06-D3(BJ)": -6.9, "rev-vdW-DF2": -5.1, "RPBE": -5.4, "ωB97M-V": -7.8}, "spread_in_decades": 2.9}, {"celsius": 800, "log10_per_second": {"r²SCAN+rVV10": -2.6, "CCSD(T) on a cluster": -4.0, "HSE06-D3(BJ)": -3.1, "rev-vdW-DF2": -1.7, "RPBE": -1.8, "ωB97M-V": -3.8}, "spread_in_decades": 2.3}, {"celsius": 1000, "log10_per_second": {"r²SCAN+rVV10": 0.0, "CCSD(T) on a cluster": -1.2, "HSE06-D3(BJ)": -0.5, "rev-vdW-DF2": 0.8, "RPBE": 0.6, "ωB97M-V": -1.1}, "spread_in_decades": 2.0}]}]}, "states": {"about": "All of these are r²SCAN+rVV10's, unless a key names another method. An atom's number is its place in the cell, and a bonded neighbour is any atom within about 1.3 times the sum of the covalent radii, which at a saddle can be a mere contact. Energies count from the surface before the step, with any arriving gas far away. An imaginary wavenumber is from DFT's curvature along a direction that the optimiser's model gave, so its size is a lower limit. Stiff vibrations are the harmonic ones above 1300 cm⁻¹, of the atoms around the reacting bonds alone. Bader's charges are left out where their basins were doubtful, and on a slab with covalent bonds between like atoms, where their signs can mislead. Löwdin's are on another scale, and are too positive by the electrons that their orbitals miss, as their mean shows. A slab's gap and edges are those of the whole thin slab at its k-points, surface states and underside included, so they aren't the material's own. Those points omit Γ, so they can overstate even the slab's gap, and serve only to compare states. Where a molecule has no bound empty level, its LUMO is a state of its box. The dipole is the whole cell's, and is positive where its positive end is on top.", "in_order": [{"state": "the surface before the step", "is": "a minimum", "energy_eV": 0.0, "lengths_Å": {"H163–Si11": 3.05, "C161–H163": 1.09, "Si11–C160": 1.89, "Si11–C161": 2.85}, "bonded_neighbours_Å": {"Si11": "C160 1.89, Si23 2.36, Si27 2.36, Si12 2.40", "C160": "H165 1.10, H166 1.10, C161 1.52, Si11 1.89", "C161": "H162 1.09, H164 1.09, H163 1.09, C160 1.52", "H163": "C161 1.09"}, "loewdin_charges_e": {"Si11": 0.35, "C160": -0.51, "C161": -0.43, "H163": 0.18, "mean of all atoms": 0.04}, "gap_eV": {"r²SCAN+rVV10": 1.97, "HSE06-D3(BJ)": 2.43}, "band_edges_from_the_vacuum_eV": {"r²SCAN+rVV10": {"highest_filled": -5.26, "lowest_empty": -3.29}, "HSE06-D3(BJ)": {"highest_filled": -5.52, "lowest_empty": -3.09}}, "dipole_e_Å": 0.35}, {"state": "the path's start", "is": "a minimum", "energy_eV": 0.05, "lengths_Å": {"H163–Si11": 3.07, "C161–H163": 1.09, "Si11–C160": 1.9, "Si11–C161": 2.9}}, {"state": "the saddle", "is": "a saddle", "energy_eV": 3.53, "lengths_Å": {"H163–Si11": 1.6, "C161–H163": 1.89, "Si11–C160": 2.23, "Si11–C161": 2.39}, "angles_deg": {"C161–H163–Si11": 86, "C160–Si11–H163": 86, "C161–Si11–H163": 52}, "imaginary_wavenumber_per_cm": 484, "stiff_vibrations_per_cm": [1458, 1522, 1589, 2144, 3121, 3130, 3209, 3234], "bonded_neighbours_Å": {"Si11": "H163 1.60, C160 2.23, C161 2.39, Si23 2.36, Si12 2.43, Si27 2.53", "C160": "H165 1.08, H166 1.08, C161 1.37, Si11 2.23", "C161": "H164 1.08, H162 1.08, C160 1.37, Si11 2.39", "H163": "Si11 1.60"}, "loewdin_charges_e": {"Si11": 0.42, "C160": -0.39, "C161": -0.16, "H163": -0.15, "mean of all atoms": 0.04}, "gap_eV": {"r²SCAN+rVV10": 1.29, "HSE06-D3(BJ)": 1.73}, "dipole_e_Å": 0.6}, {"state": "the path's end", "is": "a minimum", "energy_eV": 1.53, "lengths_Å": {"H163–Si11": 1.49, "C161–H163": 2.86, "Si11–C160": 4.47, "Si11–C161": 4.23}, "bonded_neighbours_Å": {"Si11": "H163 1.49, Si23 2.36, Si27 2.36, Si12 2.41", "C160": "H166 1.08, H165 1.08, C161 1.32", "C161": "H164 1.08, H162 1.08, C160 1.32", "H163": "Si11 1.49"}, "loewdin_charges_e": {"Si11": 0.15, "C160": -0.28, "C161": -0.28, "H163": -0.04, "mean of all atoms": 0.04}, "gap_eV": {"r²SCAN+rVV10": 1.98, "HSE06-D3(BJ)": 2.43}, "dipole_e_Å": 0.22}, {"state": "the surface after the step", "is": "a minimum", "lengths_Å": {"H163–Si11": 1.49}, "stiff_vibrations_per_cm": [2154, 2160], "bonded_neighbours_Å": {"Si11": "H163 1.49, Si23 2.36, Si27 2.36, Si12 2.41", "H163": "Si11 1.49"}, "loewdin_charges_e": {"Si11": 0.15, "H163": -0.04, "mean of all atoms": 0.04}, "gap_eV": {"r²SCAN+rVV10": 1.98, "HSE06-D3(BJ)": 2.43}, "band_edges_from_the_vacuum_eV": {"r²SCAN+rVV10": {"highest_filled": -5.37, "lowest_empty": -3.4}, "HSE06-D3(BJ)": {"highest_filled": -5.62, "lowest_empty": -3.19}}, "dipole_e_Å": 0.21}, {"state": "the leaving gas", "is": "a molecule of C₂H₄", "stiff_vibrations_per_cm": [1382, 1472, 1686, 3120, 3140, 3196, 3226], "bonded_neighbours_Å": {"C160": "H166 1.08, H165 1.08, C161 1.32", "C161": "H164 1.08, H162 1.08, C160 1.32"}, "loewdin_charges_e": {"C160": -0.29, "C161": -0.29, "mean of all atoms": 0.04}, "homo_lumo_gap_eV": {"r²SCAN+rVV10": 6.24, "HSE06-D3(BJ)": 7.1}}]}, "structures": {"about": "Positions in Å of the reacting groups and the atoms that hold them, with the vacuum along +z. The slab is periodic in its plane, so two bonded atoms may be printed a cell apart. The minima and saddles are r²SCAN+rVV10's.", "the path's start": "Si11 8.39 7.71 15.03; Si12 10.80 7.69 14.99; Si23 7.79 5.78 13.80; Si27 7.80 9.60 13.75; C160 7.72 7.86 16.80; C161 8.06 6.70 17.73; H162 7.58 5.77 17.40; H163 9.13 6.52 17.76; H164 7.72 6.90 18.75; H165 8.11 8.80 17.20; H166 6.63 7.99 16.73", "the saddle": "Si11 8.49 7.50 15.15; Si12 10.90 7.74 15.00; Si23 7.76 5.73 13.76; Si27 7.80 9.54 13.82; C160 7.07 8.22 16.71; C161 7.60 7.12 17.34; H162 7.12 6.15 17.29; H163 8.90 6.36 16.21; H164 8.41 7.22 18.06; H165 7.43 9.22 16.94; H166 6.13 8.14 16.18", "the path's end": "Si11 8.42 7.68 14.99; Si12 10.82 7.68 14.98; Si23 7.80 5.76 13.76; Si27 7.80 9.61 13.78; C160 5.62 9.66 17.85; C161 6.06 8.53 18.39; H162 5.64 7.57 18.11; H163 7.90 7.66 16.39; H164 6.85 8.53 19.13; H165 6.03 10.63 18.13; H166 4.83 9.66 17.11"}, "run_times": ["relaxations with the learned potential PET-MAD and D3(BJ) (166 atoms): 46 s on 8 vCPUs (AMD EPYC).", "search for the step's paths with the learned potential PET-MAD and D3(BJ) (166 atoms): 1,014 s on 16 vCPUs (Intel Xeon).", "r²SCAN+rVV10 relaxation in our DFT code, with the learned potential PET-MAD choosing the steps, 2 runs (160 to 166 atoms): 53 to 54 s each on 16 vCPUs (AMD EPYC).", "r²SCAN+rVV10 single point in our DFT code, with a search for lower electronic states, 5 runs (160 to 166 atoms): 98 to 146 s each on 16 vCPUs (AMD EPYC).", "r²SCAN+rVV10 search for saddles and their ends in our DFT code, with the learned potential PET-MAD choosing the steps (166 atoms): 1,575 s on 16 vCPUs (AMD EPYC).", "r²SCAN+rVV10 relaxation of a molecule in our DFT code, with the learned potential PET-MAD choosing the steps (6 atoms): 18 s on 8 vCPUs (AMD EPYC).", "r²SCAN+rVV10 single point of a molecule in our DFT code, with a search for lower electronic states (6 atoms): 23 s on 8 vCPUs (AMD EPYC).", "rev-vdW-DF2 single point of a molecule in our DFT code, with a search for lower electronic states (6 atoms): 21 s on 8 vCPUs (AMD EPYC).", "RPBE single point of a molecule in our DFT code, with a search for lower electronic states (6 atoms): 9 s on 8 vCPUs (AMD EPYC).", "HSE06-D3(BJ) single point of a molecule in our DFT code, with a search for lower electronic states (6 atoms): 16 s on 8 vCPUs (AMD EPYC).", "ωB97M-V single point of a molecule in our DFT code, with a search for lower electronic states (6 atoms): 43 s on 8 vCPUs (AMD EPYC).", "rev-vdW-DF2 single point in our DFT code, with a search for lower electronic states (166 atoms): 96 s on 16 vCPUs (AMD EPYC).", "RPBE single point in our DFT code, with a search for lower electronic states (166 atoms): 63 s on 16 vCPUs (AMD EPYC).", "HSE06-D3(BJ) single point in our DFT code, with a search for lower electronic states (166 atoms): 23 s on one H100.", "ωB97M-V single point in our DFT code, with a search for lower electronic states (166 atoms): 90 s on one H100.", "rev-vdW-DF2 single points on 3 structures in our DFT code, with a search for lower electronic states (166 atoms): 203 s on 16 vCPUs (AMD EPYC).", "RPBE single points on 3 structures in our DFT code, with a search for lower electronic states (166 atoms): 175 s on 16 vCPUs (AMD EPYC).", "HSE06-D3(BJ) single points on 3 structures in our DFT code, with a search for lower electronic states (166 atoms): 69 s on one H200.", "ωB97M-V single points on 3 structures in our DFT code, with a search for lower electronic states (166 atoms): 216 s on one H200.", "r²SCAN+rVV10 force constants by finite differences in our DFT code, 4 runs (160 to 166 atoms): 397 to 1,105 s each on 16 vCPUs (AMD EPYC).", "r²SCAN+rVV10 force constants by finite differences in our DFT code (6 atoms): 72 s on 8 vCPUs (AMD EPYC).", "single points of a molecule or a capped cluster in HSE06-D3(BJ), ωB97M-V, r²SCAN+rVV10, in a triple-zeta basis, in our DFT code, 5 runs (6 to 20 atoms): 8 to 19 s each on 8 vCPUs (AMD EPYC).", "CCSD(T) of a molecule or a capped cluster in a triple-zeta basis, with MP2 in a quadruple-zeta one, in our DFT code, 3 runs (20 atoms): 39 to 82 s each on 16 vCPUs (AMD EPYC).", "CCSD(T) of a molecule or a capped cluster in a triple-zeta basis, with MP2 in a quadruple-zeta one, in our DFT code, 2 runs (6 to 14 atoms): 10 to 56 s each on 8 vCPUs (AMD EPYC)."]}